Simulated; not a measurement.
{"formula": "NiCuZnAl", "space_group": "P4mm", "property": "plasma frequency and Fermi velocity", "method": {"name": "r²SCAN", "program": "The DFT code and BoltzTraP2 26.3.1", "known_error": "In our tests on 28 metals, its plasma frequencies missed the measured ones by 13% in the median and were mostly too high, most of all in the magnets Fe and FeSn, at 1.7 and 2.6 times the measured."}, "notes": ["BoltzTraP2 interpolated the bands from 369 irreducible k-points. The sums over the Fermi surface are at 300 K, without spin–orbit coupling. The plasma frequency is Drude's, unscreened. All electrons are taken to have one mean free path λ, which isn't calculated. Correlations that make electrons heavier are left out."], "structure": {"cell": {"a": 2.892, "c": 5.811}, "sites": [["Ni", "1a", 0, 0, 0], ["Cu", "1a", 0, 0, 0.4912], ["Zn", "1b", 0.5, 0.5, 0.7489], ["Al", "1b", 0.5, 0.5, 0.2284]], "relaxed_in": "r²SCAN", "starting_structure": "a calculated one from the Alexandria database"}, "values": {"plasma_frequency_eV": 7.55, "rms_fermi_velocity_1e5_m_per_s": 9.07, "resistivity_times_mean_free_path_1e-16_ohm_m2": 7.96, "lowest_plasma_frequency_eV": 7.53, "highest_plasma_frequency_eV": 7.61, "resistivity_times_mean_free_path_along_best_axis_1e-16_ohm_m2": 7.84, "resistivity_times_mean_free_path_along_worst_axis_1e-16_ohm_m2": 8.22}, "ground_state": {"method": "r²SCAN", "program": "dft", "energy_above_hull_meV_per_atom": 59, "magnetic_order": "none"}, "notes_on_the_results": {"notes": ["The plasma frequency is 7.53 eV in the ab plane and 7.61 along c, with a root mean square of 7.55. On their own k-mesh, these sums have 0.32 states per eV and atom at the Fermi level.", "The resistivity times λ is 7.84 × 10⁻¹⁶ Ω m² in the ab plane and 8.22 along c, with a harmonic mean of 7.96."]}, "run_times": {"this_property": ["r²SCAN single point with band energies, 3 runs (4 atoms, 968 k-points): from 15 s (bands at 320 k-points) to 27 s (bands at 369 k-points) on 4 vCPUs, summing to 64 s.", "BoltzTraP2, band interpolation and Boltzmann transport, 2 runs (4 atoms): 8 s (3 bands, 147 irreducible k-points) and 9 s (4 bands, 369 irreducible k-points) on 4 vCPUs (AMD EPYC).", "Together these used 5.4 vCPU-minutes."]}}